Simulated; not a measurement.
{"formula": "RbPuO(AsO4)", "space_group": "C2/c", "property": "relaxed structure and formation energy", "method": {"name": "r²SCAN+U (U = 1 eV on Pu)", "program": "dft", "known_error": "On 18 oxides and halides of Np and Pu in our tests, each left out of the fit of its elements' energies, it missed measured formation enthalpies by 0.04 eV per atom on average, but, partly against estimated enthalpies, it put some halides 0.05 to 0.27 too low."}, "notes": ["A learned potential took the relaxation's first steps, and DFT finished it. No distortion of lower symmetry was looked for, except any that an order of spins or orbitals brings, so the crystal may be unstable against one.", "The values with spin–orbit coupling rest on a further run, with no atom moved and the spins started along c. All the others leave it out.", "The hull is built from a list of measured and predicted phases of these elements, in the same method. Most of those were relaxed by a learned potential and then loosely by DFT, which in a few left the potential's cell as it was.", "The energies of the metals with a U, and of O₂, F₂ and Cl₂, each have a shift that is fitted to measured formation enthalpies.", "The density takes Pu's mass number as 244.", "A label such as O1 counts that element's sites, in the structure's order.", "The formation energy is relative to bcc Rb, Pu's fitted energy, black As (not its usual form) and O₂'s fitted energy.", "Our list of phases has no other structure of this formula, so none was compared.", "The moments on plutonium are the spins alone, without the orbital moment, which opposes the spin and is usually as large or larger. The real moments on plutonium, and their order, may be quite different, or they may vanish.", "Plutonium has no stable isotope, so this crystal is radioactive.", "The formation energy isn't corrected for spin–orbit coupling.", "In our tests on NpO₂ and PuO₂, the gap in r²SCAN+U was 0.9 to 1.4 eV too narrow (against the measured gaps in McCleskey et al., J. Appl. Phys. 113, 013515, 2013).", "r²SCAN+U can choose the wrong magnetic order, or give one to a crystal that really has none."], "caution": "Some of these results are doubtful; see the notes after them.", "structure": {"cell": {"a": 7.514, "b": 10.011, "c": 7.964, "beta": 115.61}, "sites": [["Rb", "4e", 0, 0.3354, 0.25], ["Pu", "4a", 0, 0, 0], ["As", "4e", 0, 0.6888, 0.25], ["O", "4e", 0, 0.0623, 0.25], ["O", "8f", 0.084, 0.2135, 0.625], ["O", "8f", 0.1821, 0.4125, 0.8953]], "relaxed_in": "r²SCAN+U (U = 1 eV on Pu)", "before_relaxation": {"source": "a calculated one from the Alexandria database", "space_group": "C2/c", "cell": {"a": 7.579, "b": 10.094, "c": 7.983, "beta": 114.93}, "sites": [["Rb", "4e", 0, 0.334, 0.25], ["Pu", "4a", 0, 0, 0], ["As", "4e", 0, 0.688, 0.25], ["O", "4e", 0, 0.058, 0.25], ["O", "8f", 0.0831, 0.2131, 0.6204], ["O", "8f", 0.1839, 0.415, 0.8934]]}}, "values": {"formation_energy_eV_per_atom": -2.42, "energy_above_hull_meV_per_atom": 31, "band_gap_eV": 1.42, "gap_is_direct": true, "least_direct_gap_eV": 1.42, "density_g_per_cm3": 5.96, "volume_Å3_per_atom": 16.88, "magnetic_order": "ferromagnetic", "kind_of_order_is_decided_in_this_method": false, "net_moment_μB_per_formula_unit": 4.0, "band_gap_with_spin_orbit_eV": 1.36, "dimensions_of_bonding": 3, "is_polar": false, "nearest_neighbours_Å": {"As–O": 1.69, "Pu–O": 2.09, "Rb–O": 2.73}, "neighbours": {"Rb": "9 O (7 at 2.73 to 3.03 and 2 at 3.71 Å) [2 more O at 3.95 Å]", "Pu": "6 O (2 at 2.09 and 4 at 2.33 Å) [PuO₆ octahedron, uneven bonds, angles 82 to 98°]", "As": "4 O (2 at 1.69 and 2 at 1.70 Å) [AsO₄ tetrahedron]", "O1": "2 Pu at 2.09 Å (145° apart) and 1 Rb at 2.73 Å", "O2": "1 As at 1.70 Å, 1 Pu at 2.33 Å and 2 Rb at 2.88 and 3.03 Å", "O3": "1 As at 1.69 Å, 1 Pu at 2.33 Å and 2 Rb at 2.87 and 3.71 Å"}, "shortest_distances_of_other_pairs_Å": {"Rb–As": 3.54, "Rb–Pu": 3.79, "Pu–Pu": 3.98}, "lowest_mixture_of_other_formulas": [{"formula": "RbAsO3", "space_group": "P2_1/c", "share_of_atoms": 0.625, "formation_energy_eV_per_atom": -1.754, "structure_is_from": "Alexandria"}, {"formula": "PuO2", "space_group": "Fm-3m", "share_of_atoms": 0.375, "formation_energy_eV_per_atom": -3.613, "structure_is_from": "the Materials Project"}], "energy_above_that_mixture_meV_per_atom": 31}, "notes_on_the_results": {"notes": ["Through its 6 O, Pu shares corners with 2 Pu (Pu–O–Pu 145°) and 4 As. Through its 4 O, As shares corners with 4 Pu. That count leaves out Rb.", "The magnetic order is undecided, since the lowest states are too close to rank with confidence.", "Occupations of the f shells' natural orbitals, out of 1 for each spin, with U = 1 eV on Pu: Pu, majority 0.99 × 2, 0.98 × 2, 0.25, 0.15, 0.11 and minority 0.16, 0.09 × 2, 0.04 × 2, 0.02, 0.00. These 5f orbitals are found without spin–orbit coupling, which would mix them, so the real states are combinations of them.", "The electrons with a U may settle in several states, and this is the lowest that a search found in this cell.", "The band gap is direct, at Γ. Both edges of the gap belong to the majority spin. The conduction bands are as low at a point near k = (0.32, 0.05, −0.01), to within 0.01 eV. Here k is in the reciprocal axes of the conventional cell."]}, "run_times": {"relaxation_and_ground_state": ["The learned potential PET-OMat, first guess at the structure, which DFT may not use (16 atoms): 9 s on 4 vCPUs (AMD EPYC).", "r²SCAN+U single point, 8 runs (16 atoms, spin-polarised): from 26 s (3×3×3 k-mesh, light settings) to 98 s (36 k-points) on 4 vCPUs (Intel Xeon), summing to 7.4 min.", "r²SCAN+U single point, 11 runs (spin-polarised): from 12 s (32 atoms, 24 k-points, light settings) to 2.9 min (32 atoms, 90 k-points) on 16 vCPUs, summing to 9.8 min.", "r²SCAN+U search for the lowest filling of the orbitals, 2 runs (16 atoms, 12 k-points, spin-polarised, light settings): 27 s to 1.8 min each on 4 vCPUs (Intel Xeon).", "r²SCAN+U relaxation (16 atoms, 36 k-points, spin-polarised, 7 steps): 90 s on 16 vCPUs (Intel Xeon).", "r²SCAN+U single point with band energies, 2 runs (16 atoms, 180 k-points, spin-polarised): 62 s (bands at 48 k-points) and 68 s (bands at 85 k-points) on 16 vCPUs (Intel Xeon).", "r²SCAN+U single point with band energies (16 atoms, 24 k-points, bands at 12 k-points, spin-polarised): 68 s on 4 vCPUs (Intel Xeon).", "r²SCAN+U+SOC single point with band energies (16 atoms, 24 k-points, bands at 12 k-points): 3.1 min on 16 vCPUs (Intel Xeon).", "Together these used 5.1 vCPU-hours."]}}